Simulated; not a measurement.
{"formula": "BaCa5Ag6", "space_group": "Cmmm", "property": "optical response and colour of a metal", "method": {"name": "r²SCAN", "program": "dft", "known_error": "In our tests on 21 metals, its reflectance near 633 nm missed the measured one by 4 percentage points in the median, but by 19 to 28 in copper, TiN and AuAl₂, and in an earlier test by 38 in VN."}, "notes": ["The spectrum is that of independent particles, without local fields or spin–orbit coupling. The free electrons' damping isn't calculated, but taken as 0.1 eV. The transitions between bands are smeared by 0.1 eV, and their lifetimes, which would smooth peaks and dips, are left out.", "A reflectance is a flat surface's at normal incidence, and the colour is that of its mirror reflection in daylight. They and ε are means over polarisations. The film is free-standing and has that mean ε, and the sunlight is AM1.5G. The sphere is far smaller than the wavelength, and a value for a range is a mean over photon energy. The dip is the lowest clear local minimum from 390 to 750 nm, and its place is only rough.", "r²SCAN puts the filled d bands of Ag too high, so any transitions from them begin too low, in a true metal by some tenths of an eV.", "The lowest plasmon is taken as the first energy at which ε₁ rises through zero with an ε₂ under 2, or under 5 if that zero is sharp. The strongest peak of energy loss can lie far higher."], "values": {"unscreened_plasma_energy_of_free_electrons_eV": 4.6, "least_unscreened_plasma_energy_over_polarisations_eV": 4.49, "polarisation_of_plasmon_and_onset": "none, as they are those of the mean ε", "lowest_plasmon_eV": 7.07, "interband_onset_eV": null, "reflectance_percent": {"450 nm": 51, "550 nm": 53, "633 nm": 47, "650 nm": 47}, "permittivity_at_633_nm": {"ε1": -2.2, "ε2": 9.4}, "dip_in_reflectance": {"wavelength_nm": 650, "reflectance_percent": 46}, "interband_ε2": {"0.5 eV": 59, "0.75 eV": 16, "1 eV": 6.5, "1.25 eV": 5.3, "1.5 eV": 6.5, "2 eV": 9.5, "3 eV": 5.5, "5 eV": 2.9}, "plasmonic_quality_−ε1/ε2_at_633_nm": 0.23, "colour_CIELAB": {"L*": 77, "a*": -5, "b*": 0, "C*": 5}, "sunlight_absorbed_by_an_opaque_piece_percent": 35, "daylight_through_a_10_nm_film_percent": 41, "width_of_hyperbolic_range_eV": 0.0, "absorption_of_a_small_sphere_in_water_um2_per_um3": {"400 to 700 nm": 36, "700 to 1350 nm": 10}, "mean_interband_ε2_from_800_to_2500_nm": 14}, "structure": {"cell": {"a": 5.328, "b": 16.027, "c": 7.449}, "sites": [["Ba", "2a", 0, 0, 0], ["Ca", "2d", 0, 0, 0.5], ["Ca", "4i", 0, 0.33, 0], ["Ca", "4j", 0, 0.3341, 0.5], ["Ag", "4l", 0, 0.5, 0.2772], ["Ag", "8n", 0, 0.1741, 0.2656]], "relaxed_in": "r²SCAN", "starting_structure": "a calculated one from the Alexandria database"}, "ground_state": {"method": "r²SCAN", "program": "dft", "energy_above_hull_meV_per_atom": 51, "magnetic_order": "none"}, "notes_on_the_results": {"notes": ["The free electrons' plasma energy is 4.60 eV (4.6 along a, 4.7 along b and 4.5 along c). The mean ε₁ first rises through zero at 4.06 eV, but with an ε₂ of 3.1 that is too damped to count as a plasmon. With such a loss a zero counts only if its width is under a fifth of its energy, and this one's width is 2.77 eV. The lowest zero that is sharp, or has little loss, is the plasmon at 7.07 eV. By axis, the lowest plasmons are: 7.08 eV (a zero at 4.06 eV is too damped) along a, 7.04 eV (a zero at 4.01 eV is too damped) along b and 7.08 eV (a zero at 4.47 eV is too damped) along c.", "Up to 8 eV, the mean ε₂ of the transitions between bands has local peaks of 10 at 2.1 eV and 3.7 at 5.9 eV. It is already over 1 at 0.3 eV, the lowest energy that is looked at, so no onset is given. A clear window, in which it stays under 1 just above the plasmon, is looked for only where the plasmon lies under 5 eV.", "At 633 nm, depending on the polarisation, it reflects 45% along a, 45% along b and 50% along c, a contrast of 5 points.", "Between 0.5 and 5 eV, a small sphere of it in water absorbs with its most prominent peak at 3.60 eV, where its cross-section for each volume is 99 μm² per μm³ and ε is −2.5 + 3.1i for the polarisation that absorbs most. The sphere's plasmon needs ε₁ near −3.5 and a small ε₂.", "From 4.01 eV to 4.27 eV, ε₁ is negative for one polarisation and positive for another, and that is the widest of several such stretches. But to count as hyperbolic it has to be larger in size than ε₂ in both, and no such range is 0.05 eV wide. Within that stretch it comes nearest at 4.17 eV, where ε is 0.05 + 3.5i along a, 0.19 + 3.5i along b and −0.18 + 3.5i along c.", "The remaining notes are on the crystal's structure and ground state.", "The crystal's relaxation began in space group P2/m with 12 atoms in the primitive cell, and ended within 0.03 Å of the higher symmetry of space group Cmmm."]}, "run_times": {"this_property": ["r²SCAN single point with independent-particle optics (12 atoms, 200 k-points, 100-point k-mesh for the optics, 207 bands, k·p interpolation between the k-points): 51 s on 16 vCPUs (AMD EPYC)."]}}